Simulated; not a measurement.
{"formula": "MgHg2Cd2Te5", "space_group": "I-4m2", "property": "surface energy and band edges", "of": {"face": "(1 1 10)", "termination": "MgHg2Cd2Te5, with MgHg2Cd2Te5 at 2.30 Å beneath it as cut"}, "method": {"name": "r²SCAN+rVV10 on a slab, with HSE06 for the band edges that are marked so", "program": "dft", "known_error": "In our tests on ten faces, ionisation energies were on average 0.4 eV off in HSE06 and 0.8 in r²SCAN, and up to 1.1 and 1.7 too low (MgO), and seven faces' affinities 0.3 and 0.4 eV off on average, and up to 0.9 and 1.2; the surface energy is untested."}, "notes": ["The cut breaks 2.7 Cd–Te (2.82 to 2.83 Å), 2.7 Hg–Te (2.82 to 2.83 Å) and 1.3 Mg–Te (2.79 Å) bonds per nm², for the two new faces together.", "The slab is bare and stoichiometric. A learned potential (PET-OMat) chose its cut and starting positions, from which r²SCAN+rVV10 relaxed it, with its middle held. A reconstruction may have been missed.", "The remaining notes are on the crystal's structure and ground state.", "The ground state's two gaps alone don't show whether spin–orbit coupling has inverted the bands.", "Without spin–orbit coupling, a narrow gap in r²SCAN+rVV10 of a compound of Sb, Te, Hg or Tl can be too wide as well as too narrow.", "With spin–orbit coupling a gap in r²SCAN+rVV10 is usually too narrow, unless the bands are inverted, so it needn't be nearer the real one than the gap without."], "caution": "Some of these results are doubtful; see the notes after them.", "values": {"surface_energy_J_per_m2": 0.34, "ionisation_energy_eV": 5.34, "electron_affinity_eV": 4.68, "ionisation_energy_hse06_eV": 5.56, "electron_affinity_hse06_eV": 4.51, "gap_at_face_eV": 0.66, "tensile_surface_stress_averaged_over_directions_N_per_m": 0.3, "outer_atoms_move_out_from_slab_middle_A": {"Te": 0.23, "Cd": -0.6, "Hg": -0.62, "Mg": -0.56}}, "structure": {"cell": {"a": 4.606, "c": 32.434}, "sites": [["Mg", "2a", 0, 0, 0], ["Hg", "4e", 0, 0, 0.1997], ["Cd", "4e", 0, 0, 0.401], ["Te", "2c", 0, 0.5, 0.25], ["Te", "4f", 0, 0.5, 0.0484], ["Te", "4f", 0, 0.5, 0.6491]], "relaxed_in": "r²SCAN+rVV10", "starting_structure": "a calculated one, made by putting other elements into a structure from the Materials Project or the Crystallography Open Database and relaxing it with the learned potential PET-OMat", "slab": {"atoms": 80, "thickness_A": 18.4, "surface_cell": {"a": 6.51, "b": 22.98, "gamma": 90.0}}}, "ground_state": {"method": "r²SCAN+rVV10", "program": "dft", "energy_above_hull_meV_per_atom": 4, "magnetic_order": "none"}, "notes_on_the_results": {"notes": ["The values leave out spin–orbit coupling, which takes the crystal's gap from 0.66 to 0.43 eV, and can move both band edges. If it inverts the bands, the real face may have states that cross the gap."]}, "run_times": {"this_property": ["The learned potential PET-OMat, first guess at the structure, which DFT may not use (10 atoms): 8 s on 4 vCPUs (AMD EPYC).", "The learned potential PET-OMat, screening and relaxations of candidate slabs, 4 runs (at most 128 atoms): from 43 s (1 face) to 4.1 min (14 faces) on 16 vCPUs (AMD EPYC), summing to 6.5 min.", "r²SCAN+rVV10 single point, 12 runs: from 31 s (50 atoms, 3 k-points, cell with vacuum) to 4.8 min (50 atoms, 48 k-points, cell with vacuum) on 16 vCPUs, summing to 23 min.", "r²SCAN+rVV10 single point, 7 runs: from 28 s (10 atoms, 150 k-points) to 2.5 min (50 atoms, 7 k-points, cell with vacuum) on 4 vCPUs, summing to 7.6 min.", "r²SCAN+rVV10 relaxation in a fixed cell (20 atoms, 16 k-points, cell with vacuum, 5 steps): 1.7 min on 4 vCPUs (Intel Xeon 6975P-C).", "r²SCAN+rVV10 relaxation in a fixed cell, 4 runs (cell with vacuum): from 56 s (50 atoms, 4 k-points, 5 steps) to 3.4 min (80 atoms, 5 k-points, 5 steps) on 16 vCPUs (AMD EPYC), summing to 8.4 min.", "r²SCAN+rVV10 relaxation in a fixed cell (50 atoms, 5 k-points, cell with vacuum, 4 steps): 6 s on one H100 GPU.", "r²SCAN+rVV10 single point with band energies, 3 runs (cell with vacuum): from 2.8 min (40 atoms, 25 k-points, bands at 13 k-points) to 6.1 min (80 atoms, 7 k-points, bands at 13 k-points) on 16 vCPUs, summing to 13 min.", "r²SCAN+rVV10 single point with band energies, 2 runs (10 atoms, bands at 1 k-point): 13 s (49 k-points) and 18 s (81 k-points) on 4 vCPUs (AMD EPYC).", "HSE06 single point (10 atoms, 49 k-points): 24 s on 16 vCPUs (AMD EPYC).", "HSE06 single point (20 atoms, 9 k-points, cell with vacuum): 7.2 min on 16 vCPUs (AMD EPYC).", "HSE06 single point, 2 runs (50 atoms, cell with vacuum): 2.1 h (4 k-points) and 2.4 h (3 k-points) on 32 vCPUs.", "Together these used 162 vCPU-hours and 6 s of an H100.", "These runs were for 5 cuts of its faces together."]}}